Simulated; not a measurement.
{"formula": "In2SiTe6", "space_group": "C2/c", "property": "spin–orbit splittings at the band edges", "method": {"name": "r²SCAN with spin–orbit coupling", "program": "dft", "known_error": "In our tests on 11 semiconductors with no atom heavier than tellurium, r²SCAN's split-off energies were typically 5% under the measured ones (in Carrier and Wei, arXiv:cond-mat/0403409), while its gaps are usually too narrow, and its spin splittings have had only one test against measurement (Sakano et al., arXiv:1205.3005)."}, "notes": ["The bands, and so the gap, were made self-consistent with spin–orbit coupling, with no atom moved.", "The crystal has an inversion, which with time reversal keeps every level twofold, so no band's spins are split.", "Coordinates of k are in the reciprocal axes of the conventional cell.", "The remaining notes are on the crystal's structure and ground state.", "Without spin–orbit coupling, a narrow gap in r²SCAN+rVV10 of a compound of Sb, Te, Hg or Tl can be too wide as well as too narrow."], "values": {"r²SCAN_gap_without_the_coupling_eV": 0.88, "r²SCAN_gap_with_the_coupling_eV": 0.88, "valence_top_at": "near k = (0.79, 0.02, 0.11)", "conduction_bottom_at": "near k = (0.57, 0, −0.22)", "valence_spin_splitting_meV": 0, "valence_spin_splitting_coefficient_α_eV_Å": 0, "conduction_spin_splitting_meV": 0, "conduction_spin_splitting_coefficient_α_eV_Å": 0}, "structure": {"cell": {"a": 14.443, "b": 13.698, "c": 7.858, "beta": 119.9}, "sites": [["In", "8f", 0.2024, 0.1084, 0.4513], ["Si", "4e", 0, 0.356, 0.25], ["Te", "8f", 0.0827, 0.0578, 0.6365], ["Te", "8f", 0.1176, 0.4469, 0.5633], ["Te", "8f", 0.1325, 0.2655, 0.1828]], "relaxed_in": "r²SCAN+rVV10", "starting_structure": "a calculated one from the Alexandria database"}, "ground_state": {"method": "r²SCAN+rVV10", "program": "dft", "energy_above_hull_meV_per_atom": 121, "magnetic_order": "none"}, "notes_on_the_results": {"notes": ["Without the coupling, neither edge is a threefold level that lies clear of the other bands, so no split-off energy is given."]}, "run_times": {"this_property": ["r²SCAN single point (18 atoms, 18 k-points): 19 s on 4 vCPUs (AMD EPYC).", "r²SCAN single point (18 atoms, 75 k-points): 18 s on 16 vCPUs (AMD EPYC).", "r²SCAN single point with band energies, 3 runs (18 atoms, 36 k-points): from 20 s (bands at 30 k-points) to 35 s (bands at 84 k-points) on 16 vCPUs (AMD EPYC), summing to 80 s.", "r²SCAN+SOC single point with band energies (18 atoms, 24 k-points, with a search for the band edges over many further k-points): 55 s on 16 vCPUs (AMD EPYC).", "Together these used 42 vCPU-minutes."]}}